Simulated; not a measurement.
{"formula": "Al(OH)2Cl·2H2O", "space_group": "C2/c", "property": "refractive index and optical absorption", "method": {"name": "r²SCAN+rVV10 by independent particles, moved to HSE06's gap, without excitons, local fields, phonons or spin–orbit coupling", "program": "dft", "known_error": "In our tests on 54 crystals with direct gaps over 1.2 eV, it missed the refractive index measured below the gap by 3% on average, while Abbe numbers were about a quarter too high, and absorption near the edge was often only half the measured."}, "notes": ["Local fields would lower the index and the absorption most for light polarised perpendicular to its chains.", "The onsets share the error of HSE06's gap. In our tests on 19 crystals other than halides to which it gave over 6 eV, HSE06 missed the measured gap, mostly an edge of absorption, by 0.65 eV on average, and was usually too narrow.", "The remaining notes are on the crystal's structure and ground state.", "The gap in r²SCAN+rVV10 is typically 20 to 30% too narrow, by our tests."], "structure": {"cell": {"a": 8.731, "b": 13.145, "c": 5.123, "beta": 124.44}, "sites": [["Al", "4e", 0, 0.0506, 0.25], ["O", "8f", 0.1399, 0.0399, 0.6851], ["O", "8f", 0.1503, 0.1643, 0.2704], ["H", "8f", 0.0905, 0.2166, 0.1055], ["H", "8f", 0.232, 0.3498, 0.704], ["H", "8f", 0.2492, 0.0769, 0.8428], ["Cl", "4e", 0, 0.6647, 0.25]], "relaxed_in": "r²SCAN+rVV10", "starting_structure": "a calculated one from the Alexandria database"}, "values": {"refractive_index_at_long_wavelengths": 1.51, "electronic_permittivity": 2.29, "refractive_index_at_589_nm": 1.52, "refractive_index_at_589_nm_by_polarisation": {"along b": 1.51, "at 7° from c": 1.52, "nearly perpendicular to the bc plane": 1.55}, "birefringence_at_long_wavelengths": 0.037, "birefringence_at_589_nm": 0.037, "abbe_number": 68, "onset_of_direct_absorption_at_1_per_μm_eV": 7.37, "onset_above_band_gap_eV": 0.31, "onset_of_direct_absorption_at_10_per_μm_eV": 7.88, "direct_absorption_at_589_nm_per_μm": 0, "efficiency_of_an_ideal_solar_cell_0.5_μm_thick_by_direct_absorption_percent": 0.0}, "ground_state": {"method": "r²SCAN+rVV10", "program": "dft", "energy_above_hull_meV_per_atom": 8, "magnetic_order": "none"}, "notes_on_the_results": {"notes": ["Every transition is moved up by 1.27 eV, which makes the least direct gap 7.09 eV, as in HSE06. The band gap in HSE06 is 7.06 eV, and without phonons nothing is absorbed between the two.", "The transition across r²SCAN+rVV10's least direct gap, at Γ, is forbidden or nearly so: its Kane energy 2|p|²/m is under 0.01 eV. The first transition at that point whose mean Kane energy is 1 eV or more lies 0.29 eV higher.", "Some polarisation reaches 1 per μm at 7.19 eV, and at 7.54 eV all of them do, a spread of 0.35 eV. The first polarisation lies at 20° from a and the last at 20° from c, 55° apart.", "Up to 14 eV, the mean ε₂, smoothed by 0.1 eV, has a peak of 3.3 at 11.8 eV."]}, "run_times": {"this_property": ["HSE06 single point with band energies (24 atoms, 36 k-points, bands at 4 k-points): 27 s on 16 vCPUs (Intel Xeon).", "r²SCAN+rVV10 single point with independent-particle optics (24 atoms, 80 k-points, 40-point k-mesh for the optics, 103 bands, k·p interpolation between the k-points): 32 s on 16 vCPUs (Intel Xeon).", "r²SCAN+rVV10 single point with independent-particle optics (24 atoms, 80 k-points, 1 k-point for the optics, 43 empty bands): 12 s on 16 vCPUs (Intel Xeon).", "Together these used 19 vCPU-minutes."]}}